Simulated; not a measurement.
{"formula": "Na4(O2)3", "space_group": "Cc", "property": "orbital make-up of the electronic states", "method": {"name": "r²SCAN, with Löwdin's projections of the states", "program": "our DFT code", "known_error": "In our tests on 61 crystals, our DFT code and VASP agreed within 0.05 eV on a centre and 1 point on a share nine times in ten, but another choice of orbitals often changes a share by 10 to 60% of itself, and typically moves a centre by 0.1 eV, or by 0.3 for an early metal's d and 0.7 for a metal's p."}, "notes": ["Our DFT code projects the states on free atoms' orbitals, made orthogonal by Löwdin's method, and our own script averages over energy, so counts and shares are approximate.", "A shell's centre is the mean energy of the middle 80% of its filled states, over all its element's atoms, and its marks are the means around their 10% and 90% points. Its count includes its share of the bonds, so a formally empty shell has one too.", "What a shell has below the lowest energy that is counted, as in the 2s bands of N, O and F, is left out, so its count can be short.", "Energies are from the Fermi level, and states are counted down to −12 eV. A shell may have gaps between its marks, so its centre is a mean and needn't be a level. Weight in a distant band can pull a mark far out, and the centre too.", "Densities of states are of both spins, and are converged to about 5%, except beside narrow peaks and in dips. Those at the Fermi level are averaged over about 0.1 eV, so beside a steep edge they take in its tail.", "The rest of the states lies in shells that aren't named, such as most elements' outer s, or in no orbital, as between the atoms. Most metals' empty p shells aren't projected on, so their neighbours' counts and shares take in part of that weight.", "The remaining notes are on the crystal's structure and ground state.", "The crystal's structure is within 0.1 Å of space group R3c.", "r²SCAN can give a metal moments that are too large, or that the real one lacks, and can choose the wrong order."], "caution": "The crystal's structure or ground state is in some doubt; see the notes after the results.", "structure": {"cell": {"a": 7.783, "b": 11.274, "c": 6.413, "beta": 123.13}, "sites": [["Na", "4a", 0, 0.0005, 0], ["Na", "4a", 0.037, 0.4456, 0.3623], ["Na", "4a", 0.1544, 0.2604, 0.7746], ["Na", "4a", 0.3161, 0.2063, 0.3817], ["O", "4a", 0.1671, 0.376, 0.0999], ["O", "4a", 0.2751, 0.0049, 0.4452], ["O", "4a", 0.3546, 0.104, 0.0572], ["O", "4a", 0.3581, 0.365, 0.6666], ["O", "4a", 0.3708, 0.3606, 0.1742], ["O", "4a", 0.483, 0.2707, 0.8084]], "relaxed_in": "r²SCAN", "starting_structure": "a calculated one, made by putting other elements into a structure from the Materials Project or the Crystallography Open Database and relaxing it with the learned potential PET-OMat"}, "values": {"filled_shells": {"O 2p": {"electrons_per_atom": 4.4, "centre_eV": -4.03, "lower_mark_eV": -6.7, "upper_mark_eV": -0.5}}, "states_at_the_fermi_level_per_eV_per_atom": 0.21, "mean_states_per_eV_per_atom_in_ranges_from_the_fermi_level": {"−1.5 to 0 eV": 0.57, "−0.3 to 0 eV": 0.42, "0 to 0.3 eV": 0.34, "0 to 1.5 eV": 0.13}, "shares_at_the_fermi_level_percent": {"O 2p": 97, "the rest": 3}, "states_at_the_fermi_level_per_eV_per_atom_of_its_element": {"O 2p": 0.35}}, "ground_state": {"method": "r²SCAN", "program": "our DFT code", "energy_above_hull_meV_per_atom": 5, "magnetic_order": "ferromagnetic", "kind_of_order_is_decided_in_this_method": false}, "notes_on_the_results": {"notes": ["Within 1.5 eV of the Fermi level the density of states, per eV and atom and averaged over about 0.1 eV, is highest (1.12) at −0.70 eV. It stays above half of that from −0.93 to −0.58 eV. Within 1.5 eV of the Fermi level it is lowest (0.000) at the upper end of that range.", "The remaining notes are on the crystal's structure and ground state.", "The crystal's relaxation began in space group I-43d with 20 atoms in the primitive cell, and didn't keep that symmetry.", "The magnetic order is undecided, since the lowest states are too close to rank with confidence.", "The crystal's O₂ or O₃ groups have unpaired electrons, which r²SCAN spreads into a band. The superoxides of K, Rb and Cs are really insulators (Kováčik et al., 2012, arXiv:1206.1423), and this crystal may well be one too."]}, "run_times": {"this_property": ["Our DFT code, r²SCAN single point with density of states (40 atoms, 144 k-points, 660-point k-mesh for the density of states, spin-polarised): 10 min on 16 vCPUs (AMD EPYC)."]}}